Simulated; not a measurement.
{"formula": "TiCuSb", "space_group": "I4/mmm", "property": "relaxed structure and formation energy", "method": {"name": "r²SCAN", "program": "dft", "known_error": "On compounds other than oxides and halides in our tests, it missed measured formation enthalpies by 0.06 eV per atom and volumes by 1.6% on average. Its competing phases and elements may have used any of our builds. Put on one zero, their energies agreed within 0.13 meV per atom in nine of ten, but about one magnetic run in fifty ended in another state."}, "notes": ["A learned potential took the relaxation's first steps, and DFT finished it. No distortion of lower symmetry was looked for, except any that an order of spins or orbitals brings, so the crystal may be unstable against one.", "The values with spin–orbit coupling rest on a further run, with no atom moved. All the others leave it out.", "The hull is built from a list of measured and predicted phases of these elements, in the same method. Most of those were relaxed by a learned potential and then loosely by DFT, which in a few left the potential's cell as it was.", "In our tests the cohesive energies of 22 transition metals missed by 0.4 eV per atom on average, and a compound carries its elements' errors in proportion.", "The states at the Fermi level are averaged over about 0.1 eV.", "The formation energy is relative to ω-Ti (lower in r²SCAN than its usual form), fcc Cu and rhombohedral Sb.", "Our list of phases has no other structure of this formula, so none was compared."], "structure": {"cell": {"a": 3.918, "c": 13.48}, "sites": [["Ti", "4e", 0, 0, 0.1574], ["Cu", "4c", 0, 0.5, 0], ["Sb", "4e", 0, 0, 0.36]], "relaxed_in": "r²SCAN", "before_relaxation": {"source": "a calculated one from the Alexandria database", "space_group": "I4/mmm", "cell": {"a": 3.937, "c": 13.599}, "sites": [["Ti", "4e", 0, 0, 0.1581], ["Cu", "4c", 0, 0.5, 0], ["Sb", "4e", 0, 0, 0.3598]]}}, "values": {"formation_energy_eV_per_atom": -0.268, "energy_above_hull_meV_per_atom": 110, "cohesive_energy_eV_per_atom": 3.98, "band_gap_eV": 0.0, "states_at_fermi_level_per_eV_per_atom": 0.51, "unenhanced_sommerfeld_coefficient_mJ_per_K2_per_mol_of_atoms": 1.2, "density_g_per_cm3": 7.48, "volume_Å3_per_atom": 17.24, "magnetic_order": "none", "formation_energy_with_spin_orbit_eV_per_atom": -0.266, "band_gap_with_spin_orbit_eV": 0.0, "states_at_fermi_level_with_spin_orbit_per_eV_per_atom": 0.51, "dimensions_of_bonding": 3, "is_polar": false, "nearest_neighbours_Å": {"Cu–Sb": 2.72, "Ti–Sb": 2.73}, "neighbours": {"Ti": "5 Sb (1 at 2.73 and 4 at 2.78 Å) and 4 Cu at 2.89 Å", "Cu": "4 Sb at 2.72 Å, 4 Cu at 2.77 Å and 4 Ti at 2.89 Å [cuboctahedron]", "Sb": "4 Cu at 2.72 Å and 5 Ti (1 at 2.73 and 4 at 2.78 Å)"}, "shortest_distances_of_other_pairs_Å": {"Ti–Ti": 3.73, "Sb–Sb": 3.78}, "lowest_mixture_of_other_formulas": [{"formula": "TiSb", "space_group": "P6_3/mmc", "share_of_atoms": 0.667, "formation_energy_eV_per_atom": -0.567, "structure_is_from": "the Materials Project"}, {"formula": "Cu", "share_of_atoms": 0.333}], "energy_above_that_mixture_meV_per_atom": 110}, "notes_on_the_results": {"notes": ["No lower state came from starting with parallel or opposed spins."]}, "run_times": {"relaxation_and_ground_state": ["The learned potential PET-MAD, first guess at the structure, which DFT may not use (6 atoms): 12 s on 4 vCPUs (AMD EPYC).", "r²SCAN single point, 12 runs: from 4 s (6 atoms, 392 k-points, light settings) to 38 s (12 atoms, 200 k-points, spin-polarised, light settings) on 4 vCPUs, summing to 3.4 min.", "r²SCAN relaxation (6 atoms, 400 k-points, 5 steps): 15 s on 4 vCPUs (Intel Xeon).", "r²SCAN single point with band energies (6 atoms, 400 k-points, bands at 184 k-points): 25 s on 4 vCPUs (Intel Xeon).", "r²SCAN single point with density of states (6 atoms, 243 k-points, 1,944-point k-mesh for the density of states): 20 s on 4 vCPUs (Intel Xeon).", "r²SCAN+SOC single point with density of states (6 atoms, 243 k-points, 1,944-point k-mesh for the density of states): 8 s on 16 vCPUs (AMD EPYC).", "Together these used 20 vCPU-minutes."]}}